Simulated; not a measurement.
{"formula": "Rh2Sn", "space_group": "Pnma", "property": "phonon spectrum", "method": {"name": "harmonic phonons by finite displacements in r²SCAN", "program": "The DFT code for the forces and phonopy 4.13 for the interpolation, with our own scripts for the force constants and sums", "known_error": "In our tests on crystals that r²SCAN makes magnetic metals, the highest optical frequency at Γ, without any longitudinal shift, was typically 4% from the measured one and at worst 19% (12 crystals), but it gave a stable ferromagnet (hcp Co) a large imaginary mode in two programs."}, "notes": ["The force constants are from frozen waves at 8 distinct wavevectors, on a superlattice that is at least 8 Å across.", "The electrons are smeared by 0.15 eV, which weakens any anomaly that comes from the Fermi surface.", "On a superlattice under 10 Å across the displacements may be off by 5% or more, since it has few of the long waves on which they rest.", "The sums over the modes are given whether or not the crystal survives to each temperature, and leave out anharmonicity, thermal expansion, the electrons' part and the spins' part.", "The k-points can move a metal's low modes far: in our tests a denser mesh raised one by half in one metal, and made a large imaginary one real in another.", "The spectrum is that of this magnetic state, and weak moments that the real metal lacks could hide an instability.", "An instability that the Fermi surface causes between the calculated wavevectors could be missed, as could a weak one to a uniform strain.", "The Debye temperature is that of a Debye spectrum with the same mean frequency, and can lie far from the usual one, which rests on the sound waves.", "The dispersion's lines are in the reciprocal axes of the conventional cell, and run from Γ up to the wave that doubles the primitive cell. A point with * is interpolated, which is least sure for the lowest branches, and can make a real mode imaginary. On a superlattice under 10 Å across, a low mode with * can be off by half or more, as one was in our test of HfVGe.", "Wavevectors q are in the reciprocal axes of the conventional cell.", "The values leave out spin–orbit coupling."], "caution": "The crystal's structure or ground state is in some doubt; see the notes after the results.", "values": {"has_imaginary_modes": false, "highest_frequency_cm-1": 235, "optical_frequencies_at_gamma_cm-1": [72, 82, 83, 88, 93, 98, 108, 114, 121, 121, 125, 136, 136, 137, 139, 156, 159, 159, 161, 165, 167, 182, 190, 192, 198, 203, 205, 209, 216, 218, 218, 220, 230], "frequencies_at_zone_boundary_cm-1": {"q = (0, 0, 1/2)": [41, 41, 52, 52, 92, 92, 102, 102, 105, 105, 110, 110, 124, 124, 130, 130, 133, 133, 148, 148, 159, 159, 163, 163, 189, 189, 197, 197, 204, 204, 209, 209, 218, 218, 226, 226], "q = (1/2, 0, 0)": [59, 59, 62, 62, 89, 89, 96, 96, 99, 99, 124, 124, 125, 125, 138, 138, 142, 142, 166, 166, 168, 168, 173, 173, 177, 177, 186, 186, 204, 204, 207, 207, 219, 219, 219, 219], "q = (1/2, 0, 1/2)": [63, 63, 78, 78, 86, 86, 96, 96, 110, 110, 116, 116, 128, 128, 145, 145, 152, 152, 156, 156, 160, 160, 165, 165, 176, 176, 182, 182, 208, 208, 211, 211, 216, 216, 219, 219], "q = (0, 1/2, 0)": [70, 70, 79, 79, 80, 80, 82, 82, 97, 97, 107, 107, 120, 120, 122, 122, 141, 141, 148, 148, 159, 159, 175, 175, 175, 175, 194, 194, 206, 206, 214, 214, 229, 229, 235, 235], "q = (1/2, 1/2, 1/2)": [71, 71, 71, 71, 93, 93, 93, 93, 119, 119, 119, 119, 133, 133, 133, 133, 144, 144, 144, 144, 160, 160, 160, 160, 184, 184, 184, 184, 209, 209, 209, 209, 226, 226, 226, 226], "q = (1/2, 1/2, 0)": [72, 72, 72, 72, 82, 82, 82, 82, 119, 119, 119, 119, 131, 131, 131, 131, 150, 150, 150, 150, 161, 161, 161, 161, 185, 185, 185, 185, 209, 209, 209, 209, 226, 226, 226, 226], "q = (0, 1/2, 1/2)": [77, 77, 77, 77, 79, 79, 98, 98, 106, 106, 115, 115, 120, 120, 121, 121, 135, 135, 137, 137, 157, 157, 168, 168, 181, 181, 190, 190, 205, 205, 222, 222, 225, 225, 234, 234]}, "dispersion_cm-1": {"(ζ, 0, 0)": {"ζ = 0": [0, 0, 0, 72, 82, 83, 88, 93, 98, 108, 114, 121, 121, 125, 136, 136, 137, 139, 156, 159, 159, 161, 165, 167, 182, 190, 192, 198, 203, 205, 209, 216, 218, 218, 220, 230], "ζ = 1/4*": [30, 33, 68, 80, 81, 85, 88, 94, 95, 106, 114, 121, 125, 125, 127, 132, 148, 152, 155, 162, 163, 164, 168, 171, 181, 183, 191, 192, 205, 205, 206, 211, 218, 218, 219, 227], "ζ = 1/2": [59, 59, 62, 62, 89, 89, 96, 96, 99, 99, 124, 124, 125, 125, 138, 138, 142, 142, 166, 166, 168, 168, 173, 173, 177, 177, 186, 186, 204, 204, 207, 207, 219, 219, 219, 219]}, "(0, ζ, 0)": {"ζ = 0": [0, 0, 0, 72, 82, 83, 88, 93, 98, 108, 114, 121, 121, 125, 136, 136, 137, 139, 156, 159, 159, 161, 165, 167, 182, 190, 192, 198, 203, 205, 209, 216, 218, 218, 220, 230], "ζ = 1/4*": [44, 44, 69, 73, 77, 85, 86, 91, 102, 109, 111, 113, 122, 127, 128, 129, 129, 129, 146, 148, 155, 165, 172, 175, 187, 188, 191, 192, 200, 205, 211, 219, 224, 226, 227, 230], "ζ = 1/2": [70, 70, 79, 79, 80, 80, 82, 82, 97, 97, 107, 107, 120, 120, 122, 122, 141, 141, 148, 148, 159, 159, 175, 175, 175, 175, 194, 194, 206, 206, 214, 214, 229, 229, 235, 235]}, "(0, 0, ζ)": {"ζ = 0": [0, 0, 0, 72, 82, 83, 88, 93, 98, 108, 114, 121, 121, 125, 136, 136, 137, 139, 156, 159, 159, 161, 165, 167, 182, 190, 192, 198, 203, 205, 209, 216, 218, 218, 220, 230], "ζ = 1/4*": [21, 27, 53, 60, 72, 89, 90, 98, 102, 110, 111, 121, 124, 126, 133, 135, 135, 137, 146, 156, 157, 160, 160, 166, 189, 189, 195, 197, 203, 204, 205, 215, 217, 218, 222, 229], "ζ = 1/2": [41, 41, 52, 52, 92, 92, 102, 102, 105, 105, 110, 110, 124, 124, 130, 130, 133, 133, 148, 148, 159, 159, 163, 163, 189, 189, 197, 197, 204, 204, 209, 209, 218, 218, 226, 226]}}, "density_of_states": {"bin_width_cm-1": 20, "percent_of_modes": [0, 1, 2, 9, 11, 10, 14, 12, 11, 8, 13, 9]}, "mean_frequency_cm-1": 147, "mean_frequency_by_element_cm-1": {"Rh": 145, "Sn": 152}, "debye_temperature_of_the_mean_frequency_K": 282, "widest_gap_cm-1": 0, "zero_point_energy_meV_per_atom": 27.3, "vibrational_free_energy_meV_per_atom": {"50 K": 27, "100 K": 23, "200 K": 2, "298 K": -30, "600 K": -172, "1000 K": -420}, "vibrational_entropy_J_per_K_mol_atoms": {"50 K": 3.7, "100 K": 12.6, "200 K": 26.6, "298 K": 35.9, "600 K": 52.9, "1000 K": 65.6}, "isochoric_heat_capacity_J_per_K_mol_atoms": {"50 K": 8.1, "100 K": 17.3, "200 K": 22.5, "298 K": 23.8, "600 K": 24.7, "1000 K": 24.8}, "isochoric_specific_heat_at_298_K_J_per_g_K": 0.22, "mean_on_site_force_constant_N_per_m": {"Rh": 140, "Sn": 184}, "rms_displacement_along_one_axis_at_298_K_Å": {"Rh": 0.075, "Sn": 0.072}, "rms_displacement_along_one_axis_at_0_K_Å": {"Rh": 0.036, "Sn": 0.034}, "rms_displacement_by_axis_at_298_K_Å": {"Rh": {"a": 0.079, "b": 0.075, "c": 0.073}, "Sn": {"a": 0.078, "b": 0.069, "c": 0.071}}}, "structure": {"cell": {"a": 5.544, "b": 4.235, "c": 8.04}, "sites": [["Rh", "4c", 0.0463, 0.25, 0.2245], ["Rh", "4c", 0.1689, 0.25, 0.5694], ["Sn", "4c", 0.1907, 0.25, 0.8988]], "relaxed_in": "r²SCAN", "starting_structure": "a measured one from the Crystallography Open Database"}, "ground_state": {"method": "r²SCAN", "program": "dft", "energy_above_hull_meV_per_atom": 0, "magnetic_order": "ferromagnetic", "kind_of_order_is_decided_in_this_method": false}, "notes_on_the_results": {"notes": ["The zone's boundary is listed only where a wave doubles the cell. The softest mode there has 62% of its kinetic energy on Rh and 38% on Sn, and moves the atoms mostly along a.", "The spectrum has no gap wider than 6 cm⁻¹.", "The forces are those of its calculated ferromagnetic order at 0 K.", "The remaining notes are on the crystal's structure and ground state.", "The magnetic order is undecided, since the lowest states are too close to rank with confidence. DFT often gives a metal weak moments that the real one lacks, so this one's may not be real."]}, "run_times": {"this_property": ["r²SCAN single point, 51 runs (spin-polarised): from 19 s (12 atoms, 384 k-points) to 3.5 min (24 atoms, 192 k-points) on 16 vCPUs (AMD EPYC), summing to 2.1 h.", "phonopy, phonon spectrum and thermal properties from given force constants (12 atoms): 2 s on 4 vCPUs (AMD EPYC).", "phonopy, phonon density of states from given force constants (12 atoms): 2 s on 4 vCPUs (AMD EPYC).", "phonopy, phonon dispersion from given force constants (12 atoms): 2 s on 4 vCPUs (AMD EPYC).", "Together these used 34 vCPU-hours."]}}